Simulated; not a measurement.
{"formula": "Mg2IrAl3", "space_group": "R-3m", "property": "relaxed structure and formation energy", "method": {"name": "r²SCAN", "program": "dft", "known_error": "On alloys and other crystals with few anions or none in our tests, it missed measured formation enthalpies by 0.05 eV per atom and volumes by 1.5% on average. Its competing phases and elements may have used any of our builds. Put on one zero, their energies agreed within 0.13 meV per atom in nine of ten, but about one magnetic run in fifty ended in another state."}, "notes": ["A learned potential took the relaxation's first steps, and DFT finished it. No distortion of lower symmetry was looked for, except any that an order of spins or orbitals brings, so the crystal may be unstable against one.", "The values with spin–orbit coupling rest on a further run, with no atom moved. All the others leave it out.", "The hull is built from a list of measured and predicted phases of these elements, in the same method. Most of those were relaxed by a learned potential and then loosely by DFT, which in a few left the potential's cell as it was.", "In our tests the cohesive energies of 22 transition metals missed by 0.4 eV per atom on average, and a compound carries its elements' errors in proportion.", "The states at the Fermi level are averaged over about 0.1 eV.", "The formation energy is relative to hcp Mg, fcc Ir and fcc Al."], "structure": {"cell": {"a": 5.257, "c": 12.479}, "sites": [["Mg", "6c", 0, 0, 0.3712], ["Ir", "3a", 0, 0, 0], ["Al", "9d", 0.5, 0, 0.5]], "relaxed_in": "r²SCAN", "before_relaxation": {"source": "a calculated one from the Alexandria database", "space_group": "R-3m", "cell": {"a": 5.297, "c": 12.557}, "sites": [["Mg", "6c", 0, 0, 0.3711], ["Ir", "3a", 0, 0, 0], ["Al", "9d", 0.5, 0, 0.5]]}}, "values": {"formation_energy_eV_per_atom": -0.441, "energy_above_hull_meV_per_atom": 54, "cohesive_energy_eV_per_atom": 3.99, "band_gap_eV": 0.0, "states_at_fermi_level_per_eV_per_atom": 0.31, "unenhanced_sommerfeld_coefficient_mJ_per_K2_per_mol_of_atoms": 0.72, "density_g_per_cm3": 5.37, "volume_Å3_per_atom": 16.59, "magnetic_order": "none", "formation_energy_with_spin_orbit_eV_per_atom": -0.433, "band_gap_with_spin_orbit_eV": 0.0, "states_at_fermi_level_with_spin_orbit_per_eV_per_atom": 0.32, "dimensions_of_bonding": 3, "is_polar": false, "nearest_neighbours_Å": {"Ir–Al": 2.57, "Mg–Al": 2.97}, "neighbours": {"Mg": "9 Al (3 at 2.97 and 6 at 3.08 Å), 3 Ir at 3.07 Å and 4 Mg (3 at 3.18 and 1 at 3.22 Å)", "Ir": "6 Al at 2.57 Å and 6 Mg at 3.07 Å [icosahedron]", "Al": "2 Ir at 2.57 Å, 4 Al at 2.63 Å and 6 Mg (2 at 2.97 and 4 at 3.08 Å) [icosahedron]"}, "lowest_mixture_of_other_formulas": [{"formula": "IrAl3", "space_group": "P6_3/mmc", "share_of_atoms": 0.667, "formation_energy_eV_per_atom": -0.742, "structure_is_from": "the Materials Project"}, {"formula": "Mg", "share_of_atoms": 0.333}], "energy_above_that_mixture_meV_per_atom": 54}, "notes_on_the_results": {"notes": ["Another structure of this formula, one from Alexandria in space group P6_3/mmc, lies 42 meV per atom below the crystal. That structure has a formation energy of −0.483 eV per atom and 16.6 Å³ per atom, and is listed with 12 atoms in its primitive cell. On its own mesh of k-points, that structure's gap is zero in r²SCAN.", "No lower state came from starting with parallel or opposed spins."]}, "run_times": {"relaxation_and_ground_state": ["The learned potential PET-MAD, first guess at the structure, which DFT may not use (6 atoms): 17 s on 4 vCPUs (AMD EPYC).", "r²SCAN single point, 8 runs: from 3 s (6 atoms, 7×7×7 k-mesh, light settings) to 10 s (6 atoms, 7×7×7 k-mesh, spin-polarised, light settings) on 4 vCPUs, summing to 48 s.", "r²SCAN single point, 2 runs (12 atoms, spin-polarised, light settings): 4 s (200 k-points) and 4 s (216 k-points) on 16 vCPUs (AMD EPYC).", "r²SCAN relaxation (6 atoms, 7×7×7 k-mesh, 5 steps): 7 s on 4 vCPUs (AMD EPYC).", "r²SCAN single point with band energies (6 atoms, 8×8×8 k-mesh, bands at 247 k-points): 7 s on 4 vCPUs (AMD EPYC).", "r²SCAN single point with density of states (6 atoms, 6×6×6 k-mesh, 12×12×12 k-mesh for the density of states): 5 s on 4 vCPUs (AMD EPYC).", "r²SCAN+SOC single point with density of states (6 atoms, 6×6×6 k-mesh, 12×12×12 k-mesh for the density of states): 10 s on 16 vCPUs (Intel Xeon).", "Together these used 10 vCPU-minutes."]}}